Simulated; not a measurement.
{"material": "I4/mmm TaNi₂(001) on P4/nmm ZrSiS(001)", "family": "joints between two conductors", "design": {"substrate": "ZrSiS", "film": "TaNi2", "fit": 1}, "method": "One abrupt interface between two stoichiometric slabs in vacuum, at 0 K, with the film strained to the substrate. Indices are on the axes of each space group's standard setting. Each crystal was relaxed beforehand in r²SCAN+rVV10 in VASP. The learned potential PET-MAD ranked its faces and endings, and with D3 chose the arrangement, and but for magnetic metals and some other magnets set the film's thinning and inner displacements and each slab's far face, which DFT holds as they are. r²SCAN+rVV10 in our DFT code (PAW, 480 eV, dipole correction) relaxed up to 6 Å on each side of the interface, and the same atoms of each slab alone, for up to three pairs of endings. The values are those of the pair with the highest work of separation less the cost of its two cuts, which is the potential's less what the bare slabs gain in DFT.", "check_against_measurements": {"summary": "The works were compared with published values for 30 pairs. The 6 pairs of solid elements, whose values rest on estimated surface energies, were 0.27 J/m² off (root mean square), but the 24 of a metal on a carbide, nitride or boride, mostly measured as liquid drops and then raised by 28% (the median by which the solid metals' calculated surface energies exceed their liquids' measured surface tensions), were 1.3 J/m² too high on average, and their differences hardly beat predicting none (1.15 against 1.26 J/m²). The work functions of 41 faces, nearly all of elements, were 0.31 eV off, and 0.11 eV too low on average. Works between other compounds, and the distance, are unchecked. About a fifth of the library was added after this comparison: most of its magnets, ordered alloys and semimetals, every crystal of over 24 atoms, and those with Pr, Nd or a noble gas.", "properties": {"work of separation": {"bar": "missed, with an error in a change of 1.18 J/m², against a bar of 0.45 and 1.44 for predicting no change", "least_change_taken_as_resolved": "1.45 J/m²"}, "contact potential": {"bar": "missed, with an error in a change of 0.41 eV, against a bar of 0.30 and 0.82 for predicting no change", "least_change_taken_as_resolved": "0.45 eV"}}}, "warnings": ["Nothing tests how far the two crystals would react in time, or whether this interface could be grown. Other faces, endings or oxygen contents can give very different values."], "caution": "Some of these results are doubtful; see the notes after them.", "substrate": {"formula": "ZrSiS", "space_group": "P4/nmm", "lattice_lengths_A": [3.544, 3.544, 8.116], "face": "(001)", "cells_in_the_ending": 1, "outer_planes_before_relaxing": "S, Zr at 0.9 Å", "on_the_relaxed_bare_face": "each element's outermost atom lies at a depth of 0.0 Å for S, 1.0 Å for Zr and 3.1 Å for Si", "bare_work_function_eV": 4.79}, "film": {"formula": "TaNi2", "space_group": "I4/mmm", "lattice_lengths_A": [3.135, 3.135, 7.807], "face": "(001)", "cells_in_the_ending": 1, "outer_planes_before_relaxing": "Ni, Ta at 1.3 Å, Ni at 2.6 Å", "on_the_relaxed_bare_face": "each element's outermost atom lies at a depth of 0.0 Å for Ni and 1.2 Å for Ta", "note": "The lattice lengths are the unstrained crystal's, and the bare levels the strained film's.", "bare_work_function_eV": 5.23}, "fit": "5 cells of TaNi₂(001) on 4 of ZrSiS(001), with [120] along [100], in 50.2 Å² and 93 atoms; the film is strained by +1.1% and +1.1% in the plane and −0.6% along its normal", "values": {"work_of_separation_J_per_m2": 2.0, "shortest_distance_across_A": 2.08, "contact_potential_eV": 0.44}, "standard_errors": {}, "definitions": {"work_of_separation_J_per_m2": "The energy to part the interface into two relaxed slabs, with the film still strained.", "shortest_distance_across_A": "The shortest distance between an atom of the substrate and one of the film.", "contact_potential_eV": "The film's work function less the substrate's, on the bare faces that join."}, "search": ["the learned potential PET-MAD, with D3's dispersion, relaxed 32 placings, and has a work of separation of 2.19 J/m² for this one", "ZrSiS ends, before relaxing and in one cell of its face, in S, Zr at 0.9 Å", "TaNi₂ ends, before relaxing and in one cell of its face, in Ni, Ta at 1.3 Å, Ni at 2.6 Å"], "other_endings": [], "bonding": "shortest distance across 2.08 Å (Ni–S, the film's atom first); contacts within 1.17 times their covalent radii and 0.7 Å of both atoms' shortest: Ni–S 10.0 per nm² at 2.08–2.30 Å, Ta–S 2.0 per nm² at 2.74 Å, Ni–Zr 4.0 per nm² at 2.95 Å", "structure": {"cell_A": [[7.088, 0.0, 0.0], [0.0, 7.088, 0.0], [0.0, 0.0, 40.32]], "symbols": "S Zr Si Si Zr S S Zr Si Si Zr S S Zr Si Si Zr S S Zr Si Si Zr S S Zr Si Si Zr S S Zr Si Si Zr S S Zr Si Si Zr S S Zr Si Si Zr S Ni Ta Ni Ni Ta Ni Ni Ta Ni Ni Ta Ni Ni Ta Ni Ni Ta Ni Ni Ta Ni Ni Ta Ni Ni Ta Ni Ni Ta Ni Ni Ta Ni Ni Ta Ni Ni Ta Ni Ni Ta Ni Ni Ta Ni", "substrate_atoms": 48, "positions_from_the_learned_potential_A": [[1.77, 0.0, 7.01], [0.0, 1.77, 7.97], [7.09, 0.0, 10.13], [1.77, 1.77, 10.13], [1.77, 0.0, 12.29], [0.0, 1.77, 13.17], [1.77, 0.0, 15.16], [0.0, 1.77, 16.04], [0.0, 7.08, 18.2], [1.78, 1.77, 18.2], [1.79, 0.0, 20.35], [0.0, 1.77, 21.06], [1.77, 3.55, 7.01], [0.0, 5.32, 7.97], [7.09, 3.54, 10.13], [1.77, 5.32, 10.13], [1.77, 3.54, 12.29], [0.0, 5.32, 13.17], [1.77, 3.54, 15.16], [0.0, 5.32, 16.04], [7.08, 3.55, 18.19], [1.78, 5.32, 18.21], [1.77, 3.56, 20.35], [0.01, 5.32, 21.32], [5.32, 0.0, 7.01], [3.55, 1.77, 7.97], [3.54, 0.0, 10.13], [5.32, 1.77, 10.13], [5.32, 0.0, 12.29], [3.54, 1.77, 13.17], [5.32, 0.0, 15.16], [3.54, 1.77, 16.04], [3.55, 7.08, 18.21], [5.31, 1.77, 18.2], [5.32, 7.07, 20.35], [3.54, 1.78, 21.31], [5.32, 3.55, 7.01], [3.55, 5.32, 7.97], [3.54, 3.54, 10.13], [5.32, 5.32, 10.13], [5.32, 3.54, 12.29], [3.54, 5.32, 13.17], [5.32, 3.54, 15.16], [3.54, 5.32, 16.04], [3.54, 3.55, 18.21], [5.31, 5.31, 18.21], [5.31, 3.55, 20.35], [3.54, 5.31, 21.47], [4.25, 0.4, 33.31], [4.96, 2.52, 32.11], [4.26, 0.4, 30.77], [4.97, 2.53, 29.51], [4.26, 0.4, 28.21], [3.55, 5.36, 26.9], [4.22, 0.36, 25.63], [5.0, 2.57, 24.41], [4.26, 0.62, 23.09], [5.67, 4.65, 33.31], [6.38, 6.78, 32.11], [5.67, 4.65, 30.77], [6.38, 6.78, 29.51], [5.68, 4.65, 28.21], [4.97, 2.52, 26.92], [5.64, 4.69, 25.62], [6.34, 6.81, 24.41], [5.89, 4.65, 23.08], [1.42, 6.07, 33.31], [2.13, 1.11, 32.11], [1.42, 6.07, 30.77], [2.13, 1.11, 29.51], [1.42, 6.07, 28.21], [0.7, 3.95, 26.92], [1.46, 6.03, 25.62], [2.1, 1.07, 24.4], [1.2, 6.08, 23.08], [2.84, 3.23, 33.31], [3.55, 5.36, 32.11], [2.84, 3.24, 30.77], [3.55, 5.36, 29.51], [2.84, 3.24, 28.21], [2.13, 1.12, 26.92], [2.87, 3.28, 25.62], [3.55, 5.37, 24.19], [2.85, 3.01, 23.08], [0.0, 1.82, 33.31], [0.71, 3.94, 32.11], [0.0, 1.82, 30.77], [0.71, 3.95, 29.51], [0.01, 1.82, 28.21], [6.4, 6.79, 26.92], [0.01, 1.82, 25.65], [0.76, 3.92, 24.4], [0.0, 1.81, 23.16]], "relaxed_positions_A": [[1.77, 0.0, 7.01], [0.0, 1.77, 7.97], [7.09, 0.0, 10.13], [1.77, 1.77, 10.13], [1.77, 0.0, 12.29], [0.0, 1.77, 13.17], [1.77, 0.0, 15.16], [0.0, 1.77, 16.04], [0.01, 7.08, 18.22], [1.78, 1.78, 18.22], [1.78, -0.0, 20.39], [-0.0, 1.77, 21.09], [1.77, 3.55, 7.01], [0.0, 5.32, 7.97], [7.09, 3.54, 10.13], [1.77, 5.32, 10.13], [1.77, 3.54, 12.29], [0.0, 5.32, 13.17], [1.77, 3.54, 15.16], [0.0, 5.32, 16.04], [7.08, 3.55, 18.22], [1.77, 5.32, 18.24], [1.77, 3.55, 20.39], [0.01, 5.32, 21.36], [5.32, 0.0, 7.01], [3.55, 1.77, 7.97], [3.54, 0.0, 10.13], [5.32, 1.77, 10.13], [5.32, 0.0, 12.29], [3.54, 1.77, 13.17], [5.32, 0.0, 15.16], [3.54, 1.77, 16.04], [3.55, 7.08, 18.24], [5.31, 1.76, 18.22], [5.31, 7.08, 20.39], [3.54, 1.78, 21.36], [5.32, 3.55, 7.01], [3.55, 5.32, 7.97], [3.54, 3.54, 10.13], [5.32, 5.32, 10.13], [5.32, 3.54, 12.29], [3.54, 5.32, 13.17], [5.32, 3.54, 15.16], [3.54, 5.32, 16.04], [3.54, 3.55, 18.24], [5.31, 5.31, 18.24], [5.31, 3.54, 20.39], [3.54, 5.31, 21.47], [4.25, 0.41, 33.32], [4.96, 2.53, 32.12], [4.25, 0.41, 30.78], [4.96, 2.54, 29.52], [4.26, 0.41, 28.22], [3.55, 5.37, 26.91], [4.24, 0.35, 25.64], [4.99, 2.55, 24.42], [4.25, 0.53, 23.12], [5.67, 4.66, 33.32], [6.38, 6.78, 32.12], [5.67, 4.66, 30.78], [6.38, 6.79, 29.52], [5.68, 4.66, 28.22], [4.97, 2.52, 26.91], [5.61, 4.68, 25.63], [6.37, 6.81, 24.42], [5.79, 4.68, 23.11], [1.42, 6.08, 33.32], [2.13, 1.11, 32.12], [1.42, 6.08, 30.78], [2.13, 1.12, 29.52], [1.42, 6.08, 28.22], [0.69, 3.95, 26.91], [1.48, 6.06, 25.63], [2.11, 1.1, 24.4], [1.29, 6.07, 23.11], [2.83, 3.24, 33.32], [3.54, 5.37, 32.12], [2.84, 3.25, 30.78], [3.55, 5.37, 29.52], [2.84, 3.24, 28.22], [2.13, 1.14, 26.91], [2.86, 3.31, 25.63], [3.54, 5.37, 24.21], [2.87, 3.12, 23.1], [-0.0, 1.82, 33.32], [0.71, 3.95, 32.12], [0.0, 1.83, 30.78], [0.71, 3.95, 29.52], [0.0, 1.83, 28.22], [6.4, 6.79, 26.91], [0.01, 1.83, 25.66], [0.73, 3.93, 24.41], [0.0, 1.82, 23.17]], "largest_force_eV_per_A": 0.014}, "notes_on_the_results": {"warnings": ["ZrSiS has few states at its Fermi level, which its faces, strain or doping can therefore move, and it's calculated without spin–orbit coupling."]}, "run_times": ["structure search with the learned potential PET-MAD and D3 (93 atoms): 131 s on 16 vCPUs (AMD EPYC).", "r²SCAN+rVV10 relaxation of a slab in our DFT code, 3 runs (45 to 93 atoms): 19 to 233 s each on 16 vCPUs (AMD EPYC, Intel Xeon).", "r²SCAN+rVV10 single point of a slab in our DFT code (93 atoms): 201 s on 60 vCPUs (AMD EPYC).", "r²SCAN+rVV10 single point of a slab in our DFT code, 2 runs (45 to 48 atoms): 122 to 166 s each on 16 vCPUs (Intel Xeon)."]}